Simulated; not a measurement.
{"formula": "Ra2CrNpO6", "space_group": "Fm-3m", "property": "Bader charges", "method": {"name": "r²SCAN+U (U = 1 eV on Cr and 1 eV on Np), with Bader's analysis of the density", "program": "our DFT code", "known_error": "In our tests on over 100 crystals, our DFT code's and VASP's mean charges of an element differed by 0.01 e in the median, and by about 0.3 e at most, in perchlorates, where our DFT code's match a calculation with all the electrons."}, "notes": ["A Bader charge is not an oxidation state: in a salt it's usually smaller, and in an alloy it also counts how the atoms share the space.", "Our own script averages the atoms' charges, and gives any maximum of the density on a bond between two like atoms of a non-metal or metalloid to those atoms.", "The values leave out spin–orbit coupling.", "The remaining notes are on the crystal's structure and ground state.", "Nearly all the compounds of Ra from which the hull is built are copies of like elements' compounds, so a missing competing phase is likelier than usual.", "The ground state's moments on neptunium are the spins alone, without the orbital moments that spin–orbit coupling brings. The real moments on neptunium, and their order, may be quite different, or they may vanish.", "In our tests on oxides, the gap in r²SCAN with a U missed measured ones by 0.5 eV on average, and was about as often too wide as too narrow.", "With spin–orbit coupling a gap in r²SCAN+U is usually too narrow, so it needn't be nearer the real one than the gap without.", "r²SCAN+U can choose the wrong magnetic order, or give one to a crystal that really has none."], "caution": "The crystal's structure or ground state is in some doubt; see the notes after the results.", "values": {"mean_charges_e": {"Ra": 1.61, "Cr": 1.87, "Np": 2.6, "O": -1.28}, "mean_basin_volumes_Å3": {"Ra": 24.3, "Cr": 8.1, "Np": 14.4, "O": 12.9}}, "structure": {"cell": {"a": 8.401}, "sites": [["Ra", "8c", 0.25, 0.25, 0.25], ["Cr", "4a", 0, 0, 0], ["Np", "4b", 0.5, 0.5, 0.5], ["O", "24e", 0.2435, 0, 0]], "relaxed_in": "r²SCAN+U (U = 1 eV on Cr and 1 eV on Np)", "starting_structure": "a guess, made by putting other elements into another crystal's structure, with its cell estimated from like compounds, by learned potentials and a fit to DFT's volumes"}, "ground_state": {"method": "r²SCAN+U", "program": "our DFT code", "energy_above_hull_meV_per_atom": 0, "magnetic_order": "ferrimagnetic"}, "notes_on_the_results": {"notes": ["The remaining notes are on the crystal's structure and ground state.", "An order of the f orbitals strains the crystal by up to 0.4%, which is averaged out in the structure that is given."]}, "run_times": {"this_property": ["Our DFT code, r²SCAN+U single point with Bader charges (10 atoms, 320 k-points, spin-polarised): 84 s on 4 vCPUs (Intel Xeon)."]}}